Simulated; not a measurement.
{"property": "formation energy and charge levels of a defect in a 2D semiconductor or insulator", "host": "monolayer SnSe (puckered)", "formula": "SnSe", "defect": "an adatom of In", "symbol": "In_ad", "series": ["Adatoms on monolayer SnSe, with what is put in changing", "Monolayers with In as an adatom, with the host changing"], "method": "Plane-wave PAW DFT in our DFT code, on a free-standing monolayer that repeats only in its plane, with no symmetry and no vibrations. r²SCAN+rVV10 made 88 rough relaxations in a cell of 48 sites at one k-point, from different sites, remade bonds, random moves and net spins, and from the lowest neutral shapes among 120 relaxations in a learned potential. The search had no starts from the learned potential PET-MAD. In 3,051 other cases its starts gave a neutral form over 0.1 eV (4% of a typical gap) below the other first starts' in 1.0%, and such a form of another defect in 2.4%. That test covered only neutral states. r²SCAN+rVV10 relaxed the lowest few at each charge in the main cell of 100 sites at Γ, and HSE06, which has no dispersion here, relaxed the lowest few of those, and each charge's shape at the next. r²SCAN+rVV10 also tried HSE06's lowest. rev-vdW-DF2 relaxed only r²SCAN+rVV10's lowest, or failing that HSE06's. Each of these three functionals has its own lattice, which is held. Forces were brought under 0.025 eV/Å. The charges from −2 to +2 were tried. The screened hybrid is a single point on HSE06's structure. It is r²SCAN with a share of exact exchange that follows the sheet's calculated screening, from 7% at short range to 100% at long range. Spin–orbit coupling is only in the values that name it, which are single points with any moment along the normal. Each listed charge's lowest state in the main cell was tested by our DFT code's search for lower electronic states. A charged cell is corrected to a lone defect by our own form of the dielectric-slab correction (after Komsa and others, Phys. Rev. X 4, 031044), with r²SCAN+rVV10's static polarisabilities and the far atoms' potentials.", "lab_check_and_known_error": "This kind missed its lab check for levels, sites and ionisation energies, and passed it for the type of doping. The levels were measured by tunnelling in Mo and W dichalcogenides on substrates, while these sheets are free, and are themselves uncertain by 0.1 to 0.35 eV. With spin–orbit shifts added, HSE06's one-electron levels missed 21 measured depths by 0.30 eV on average (14% of the gap, against a mark of 10%), mostly by being shallower, and ordered 87% of clearly different pairs rightly. Its charge transition levels missed 12 by 0.29 eV (15%), the screened hybrid's by 0.27 (14%), and both ordered only 55% rightly. HSE06 had the measured type of doping in 24 of 26 cases, and the site, shape or spin in 10 of 14, some of them measured on thicker crystals, and two hosts' ionisation energies missed by 3% on average. Before doubtful measurements were set aside those were 25 of 29, 10 of 15 and, for three hosts, 6%. No formation energy was checked against a measurement. In r²SCAN+rVV10, and mostly in Mo and W dichalcogenides, a cell about twice as large moved formation energies and levels by 0.02 eV on average (under 1% of the mean energy or gap), though a shallow carrier's can move by 0.2. In that functional VASP repeated 49 formation energies to 0.02 eV on average (0.7% of their mean size), and 99 levels to under 0.01 eV (0.3% of the gap). In 59 cases from across this kind, a search with three times the starts found an HSE06 state that was over 0.1 eV lower (4% of a typical gap) at 10 of 195 charges, by up to 0.85 eV, though at none in a Mo or W dichalcogenide.", "definitions": "A defect counts as named while its guests stay near their sites and no other atom leaves its own by most of a bond. Other defects of the same atoms, such as swaps, weren't searched in full. Charge transition levels are thermodynamic, between the lowest shapes and spins found at each charge, and include the weakly screened energy of charging a sheet in vacuum. Of the band gaps, only the screened hybrid's and G₀W₀'s have that energy too, so a level just beyond another method's edge (a negative depth) can be inside a free sheet's gap. The screened hybrid's depths can be a few tenths of an eV too large, as its gap is mostly wider than G₀W₀'s and lacks spin–orbit coupling. A substrate or a dielectric would narrow the gap, and make donors and acceptors shallower. A carrier spreads over the cell if its mean weight on the outer half of the atoms is over 60% of that on all. A charge that is only such a carrier isn't counted, and a method that doesn't hold a charge has no value for its levels. A defect that is positive at mid-gap acts as a donor, and one that is negative as an acceptor, while a neutral one may still be a deep trap. There two charges are given where a level lies within 0.1 eV, and a neutral defect's spread carrier counts as given up. The screening length is 2π times the in-plane polarisability. One-electron levels are Kohn–Sham eigenvalues above that method's valence band, aligned by the far atoms with no charge correction. They're among the ten bands on either side of the last filled one, less those that spread over the cell. Without spin or spin–orbit coupling each holds two electrons. HSE06's solid reservoirs have r²SCAN+rVV10's cells, which are scaled to its own minimum unless they hold layers, chains or molecules. In a limit that is rich in one of the host's elements, the monolayer sets the other's, and no further compound is considered. A method in which the monolayer is unstable against its elements has no such limits. Heights count from the bent sheet, and nearest atoms are in Å from the defect's middle, with z along the normal. Moments are Hirshfeld's. A small v is a vacancy.", "notes": ["In_ad(0) ended with another shape in rev-vdW-DF2 than it started with.", "At the charge +2, r²SCAN+rVV10 didn't hold a further hole at the defect.", "In r²SCAN+rVV10 the level to the charge -2 lies well inside the conduction band, and isn't listed."], "host_values": {"lattice_constants_Å": {"HSE06": [4.196, 4.51], "r²SCAN+rVV10": [4.168, 4.492], "rev-vdW-DF2": [4.267, 4.393]}, "bonds_in_HSE06_Å": {"Sn–Se": [2.69, 2.82]}, "band_gap_eV": {"HSE06": 1.6, "screened hybrid": 2.19, "r²SCAN+rVV10": 1.39, "rev-vdW-DF2": 1.01, "r²SCAN+rVV10 with spin–orbit coupling": 1.3, "G₀W₀ from r²SCAN, on HSE06's structure": 2.22}, "valence_band_from_the_vacuum_eV": {"HSE06": -4.77, "screened hybrid": -5.08, "r²SCAN+rVV10": -4.65, "rev-vdW-DF2": -4.53, "r²SCAN+rVV10 with spin–orbit coupling": -4.64}, "static_screening_length_in_r²SCAN+rVV10_Å": 116.7, "carriers_trapped_by_the_perfect_sheet": {"about": "In the same cells and methods, the sheet with no defect was searched for a pair of holes or of electrons that traps itself, from joined atoms and broken bonds, and in HSE06 for a single carrier, from a few distortions. A positive depth means that they are lower trapped than in the band, and a negative one that the state is metastable. No barrier to trapping was calculated, and none of this was checked against a measurement.", "states": [{"carriers": "two electrons", "structure_in_HSE06": "Of the host's atoms, these have drawn together: Se–Sn from 3.37 to 2.87 Å, Se–Sn from 3.37 to 2.95 Å and Sn–Sn from 4.20 to 3.13 Å. Of the host's atoms, these have drawn apart: Se–Sn from 2.82 to 3.43 Å (×2). The sheet bends by 0.4 Å across the cell.", "transition": "(0/-2)", "below_the_conduction_band_eV": {"HSE06": -0.22, "screened hybrid": 0.1, "r²SCAN+rVV10": -0.31}}]}, "formation_energy_eV_per_formula_unit": {"HSE06": -0.79, "r²SCAN+rVV10": -0.65, "rev-vdW-DF2": -0.69}}, "formation_energy_when_neutral_eV": {"caution": "Some of these results are doubtful; see the notes after them.", "from solid In (I4/mmm)": {"HSE06": 1.14, "r²SCAN+rVV10": 1.15, "rev-vdW-DF2": 0.93}, "notes_on_the_results": {"caution": ["A carrier spreads over the cell, so this value depends on the cell's size. In r²SCAN+rVV10 it moves by +0.13 eV from Γ to the zone's boundary."]}}, "energy_released_as_the_free_neutral_atom_joins_the_sheet_eV": {"HSE06": 1.18, "r²SCAN+rVV10": 1.5, "rev-vdW-DF2": 1.49}, "charge_with_the_Fermi_level_at_mid_gap": {"HSE06": "+1", "screened hybrid": "+1", "r²SCAN+rVV10": "+1", "rev-vdW-DF2": "+1"}, "charges_stable_within_the_gap": {"HSE06": [1, -1], "screened hybrid": [1, -1]}, "charge_transition_levels": [{"transition": "(+1/0)", "caution": "Some of these results are doubtful; see the notes after them.", "from_the_vacuum_eV": {"HSE06": -3.46, "screened hybrid": -3.46, "r²SCAN+rVV10": -3.54, "rev-vdW-DF2": -3.72, "r²SCAN+rVV10 with spin–orbit coupling": -3.57}, "above_the_valence_band_eV": {"HSE06": 1.32, "screened hybrid": 1.62, "r²SCAN+rVV10": 1.11, "rev-vdW-DF2": 0.81, "r²SCAN+rVV10 with spin–orbit coupling": 1.08}, "below_the_conduction_band_eV": {"HSE06": 0.28, "screened hybrid": 0.57, "r²SCAN+rVV10": 0.28, "rev-vdW-DF2": 0.2, "r²SCAN+rVV10 with spin–orbit coupling": 0.22}, "notes_on_the_results": {"caution": ["A carrier spreads over the cell, so this is a shallow, band-like level whose depth is mostly set by the cell's size, above all in the screened hybrid. In r²SCAN+rVV10 it moves by +0.13 eV from Γ to the zone's boundary. In HSE06 the charge 0 is never the lowest (negative U)."]}}, {"transition": "(0/-1)", "caution": "Some of these results are doubtful; see the notes after them.", "from_the_vacuum_eV": {"HSE06": -3.6, "screened hybrid": -3.73, "r²SCAN+rVV10": -3.58, "rev-vdW-DF2": -3.47, "r²SCAN+rVV10 with spin–orbit coupling": -3.59}, "above_the_valence_band_eV": {"HSE06": 1.18, "screened hybrid": 1.35, "r²SCAN+rVV10": 1.08, "rev-vdW-DF2": 1.06, "r²SCAN+rVV10 with spin–orbit coupling": 1.06}, "below_the_conduction_band_eV": {"HSE06": 0.42, "screened hybrid": 0.84, "r²SCAN+rVV10": 0.31, "rev-vdW-DF2": -0.05, "r²SCAN+rVV10 with spin–orbit coupling": 0.24}, "notes_on_the_results": {"caution": ["A carrier spreads over the cell at one of the two charges, so this value depends on the cell's size. In r²SCAN+rVV10 it moves by -0.16 eV from Γ to the zone's boundary. In HSE06 the charge 0 is never the lowest (negative U)."]}}, {"transition": "(+1/-1)", "from_the_vacuum_eV": {"HSE06": -3.53, "screened hybrid": -3.6, "r²SCAN+rVV10": -3.56, "rev-vdW-DF2": -3.6, "r²SCAN+rVV10 with spin–orbit coupling": -3.58}, "above_the_valence_band_eV": {"HSE06": 1.25, "screened hybrid": 1.49, "r²SCAN+rVV10": 1.09, "rev-vdW-DF2": 0.94, "r²SCAN+rVV10 with spin–orbit coupling": 1.07}, "below_the_conduction_band_eV": {"HSE06": 0.35, "screened hybrid": 0.7, "r²SCAN+rVV10": 0.29, "rev-vdW-DF2": 0.08, "r²SCAN+rVV10 with spin–orbit coupling": 0.23}}], "agreement_of_the_methods": "HSE06, r²SCAN+rVV10 and rev-vdW-DF2 agree on the sign of the formation energy from the elements, and span 0.22 eV, or 19% of the largest. HSE06, screened hybrid, r²SCAN+rVV10 and rev-vdW-DF2 agree on its charge at mid-gap. From the vacuum, the 4 functionals' (+1/0) levels span 0.26 eV, or 16% of HSE06's gap. From the vacuum, the 4 functionals' (0/-1) levels span 0.26 eV, or 16% of HSE06's gap. From the vacuum, the 4 functionals' (+1/-1) levels span 0.07 eV, or 4% of HSE06's gap.", "states": [{"charge": 1, "method": "HSE06", "net_spin_μB": 0, "structure": "One In lies 1.97 Å beyond the sheet's outer plane of atoms, in a hollow, with 2 Se at 3.02 Å and 1 Sn at 3.09 Å.", "Bader_charges_e": ["In +0.54"], "one_electron_levels_in_the_gap_eV": {"HSE06": [], "r²SCAN+rVV10 with spin–orbit coupling": []}, "charge_correction_eV": 0.49, "nearest_atoms": ["In 0.00 0.00 3.38", "Se 2.05 0.67 1.26", "Se -2.05 0.67 1.26", "Sn 0.00 -2.28 1.30", "Sn 0.00 2.74 1.32"], "next_states_found": [{"higher_by_eV": {"HSE06": 0.07}, "net_spin_μB": 0, "structure": "One In lies 2.04 Å beyond the sheet's outer plane of atoms, with 1 Se at 2.84 Å and 2 Sn at 3.22 Å."}]}, {"charge": 0, "method": "HSE06", "net_spin_μB": 1, "structure": "One In lies 2.04 Å beyond the sheet's outer plane of atoms, with 1 Se at 2.82 Å and 2 Sn at 3.16 and 3.20 Å.", "largest_moments_μB": ["In 0.15", "Sn 0.09", "Sn 0.07"], "Bader_charges_e": ["In +0.41"], "electrons_spread_over_the_cell": 1, "one_electron_levels_in_the_gap_eV": {"HSE06": [], "r²SCAN+rVV10 with spin–orbit coupling": []}, "nearest_atoms": ["In 0.00 0.00 -3.47", "Se -0.04 1.63 -1.17", "Sn 1.99 -1.34 -1.40", "Sn -2.07 -1.32 -1.42", "Se -0.04 -3.26 -1.20"], "next_states_found": [{"higher_by_eV": {"HSE06": 0.0}, "net_spin_μB": 1, "structure": "One In lies 1.92 Å beyond the sheet's outer plane of atoms, in a hollow, with 2 Se at 2.99 Å and 1 Sn at 3.05 Å."}, {"higher_by_eV": {"HSE06": 0.16}, "net_spin_μB": 1, "structure": "One In lies 1.82 Å beyond the sheet's outer plane of atoms, in a hollow, with 2 Se at 2.98 and 3.04 Å and 1 Sn at 3.05 Å. Of the host's atoms, these have drawn together: Se–Sn from 3.37 to 2.93 Å. The sheet bends by 0.2 Å across the cell."}]}, {"charge": -1, "method": "HSE06", "net_spin_μB": 0, "structure": "One In lies 1.64 Å beyond the sheet's outer plane of atoms, in a hollow, with 2 Se at 2.99 and 3.03 Å and 1 Sn at 3.01 Å. Of the host's atoms, these have drawn together: Se–Sn from 3.37 to 2.75 Å, Se–Sn from 3.37 to 2.87 Å, Se–Sn from 3.37 to 2.89 Å and Sn–Sn from 4.20 to 2.94 Å. Of the host's atoms, these have drawn apart: Se–Sn from 2.82 to 3.30 Å and Se–Sn from 2.82 to 3.35 Å. The sheet bends by 0.4 Å across the cell.", "Bader_charges_e": ["In +0.40"], "one_electron_levels_in_the_gap_eV": {"HSE06": ["0.47: filled, 58% on Sn, 29% on Se, 13% on In"], "r²SCAN+rVV10 with spin–orbit coupling": ["0.44 (×2): filled"]}, "charge_correction_eV": 0.45, "nearest_atoms": ["In 0.00 0.00 2.78", "Se -1.94 1.21 0.86", "Sn 0.30 -1.93 0.50", "Se 2.14 1.16 0.98", "Sn 0.11 3.13 1.16"], "next_states_found": [{"higher_by_eV": {"HSE06": 0.28}, "net_spin_μB": 0, "structure": "One In lies 2.03 Å beyond the sheet's outer plane of atoms, with 1 Se at 2.81 Å and 2 Sn at 3.07 Å. Of the host's atoms, these have drawn apart: Se–Sn from 2.82 to 3.34 Å (×2). The sheet bends by 0.3 Å across the cell."}]}], "lowest_neutral_shapes_of_the_search": [{"method": "r²SCAN+rVV10, roughly, in the small cell", "above_the_lowest_eV": 0.0, "net_spin_μB": 1, "structure": "One In lies 1.99 Å beyond the sheet's outer plane of atoms, with 1 Se at 2.81 Å and 2 Sn at 3.07 and 3.23 Å."}, {"method": "r²SCAN+rVV10, roughly, in the small cell", "above_the_lowest_eV": 0.03, "net_spin_μB": 1, "structure": "One In lies 2.12 Å beyond the sheet's outer plane of atoms, bridging two atoms, with 1 Se at 2.85 Å and 1 Sn at 3.08 Å."}, {"method": "r²SCAN+rVV10, roughly, in the small cell", "above_the_lowest_eV": 0.04, "net_spin_μB": 1, "structure": "One In lies 1.85 Å beyond the sheet's outer plane of atoms, in a hollow, with 2 Se at 2.93 and 2.99 Å and 2 Sn at 3.09 and 3.23 Å. Of the host's atoms, these have drawn together: Se–Sn from 3.36 to 2.89 Å and Se–Sn from 3.36 to 2.96 Å."}, {"method": "r²SCAN+rVV10, roughly, in the small cell", "above_the_lowest_eV": 0.05, "net_spin_μB": 1, "structure": "One In lies 1.72 Å beyond the sheet's outer plane of atoms, in a hollow, with 2 Se at 2.95 Å and 1 Sn at 3.03 Å. Of the host's atoms, these have drawn together: Se–Sn from 3.36 to 2.85 Å and Se–Sn from 3.36 to 2.90 Å. The sheet bends by 0.2 Å across the cell."}], "run_times": ["r²SCAN+rVV10 single point in our DFT code (48 atoms): 23 s on 4 vCPUs (AMD EPYC).", "r²SCAN+rVV10 rough relaxations of the search, up to eight in turn, in our DFT code, 17 runs (49 atoms): 143 to 6,091 s each on 4 vCPUs (AMD EPYC 9755).", "relaxations with a learned potential, and not DFT (49 atoms): 7 s on one shared H100.", "r²SCAN+rVV10 single point in our DFT code, 5 runs (100 to 101 atoms): 43 to 174 s each on 16 vCPUs (AMD EPYC, AMD EPYC 9755).", "r²SCAN+rVV10 relaxation in our DFT code, 10 runs (101 atoms): 125 to 756 s each on 16 vCPUs (AMD EPYC 9755, Intel Xeon 6975P-C).", "HSE06 single point in our DFT code (100 atoms): 12 s on one H200.", "HSE06 relaxation in our DFT code, 10 runs (101 atoms): 15 to 32 s each on one H100.", "r²SCAN+rVV10 rough relaxations of the search, up to eight in turn, in our DFT code, 2 runs (49 atoms): 743 to 1,447 s each on 16 vCPUs (AMD EPYC 9755).", "HSE06 search for a lower electronic state in our DFT code, 5 runs (101 atoms): 33 to 48 s each on one H100.", "r²SCAN+rVV10 search for a lower electronic state in our DFT code, 5 runs (101 atoms): 317 to 464 s each on 16 vCPUs (AMD EPYC 9755).", "screened hybrid single point in our DFT code (100 atoms): 36 s on one H200.", "screened hybrid single point with a search for a lower electronic state in our DFT code, 3 runs (101 atoms): 50 to 114 s each on one H100.", "rev-vdW-DF2 single point in our DFT code (100 atoms): 33 s on 16 vCPUs (AMD EPYC).", "rev-vdW-DF2 relaxation with a search for a lower electronic state in our DFT code, 3 runs (101 atoms): 190 to 544 s each on 16 vCPUs (AMD EPYC 9755).", "r²SCAN+rVV10 spin–orbit single point in our DFT code (100 atoms): 15 s on one H200.", "r²SCAN+rVV10 spin–orbit single point with a search for a lower electronic state in our DFT code, 3 runs (101 atoms): 14 to 36 s each on one H100."]}